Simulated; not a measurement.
{"film": "amorphous In–Si oxide (In:Si = 14:1)", "defect": "a proton", "series": "Protons in whole cells of amorphous oxides, from film to film", "method": "Plane-wave PAW DFT in our DFT code, at the one k-point (¼, ¼, ¼) and at the film's own fixed lattice. r²SCAN found the structures, with the middle of a smooth cutoff at 330 eV in the searches and then at 540 eV. HSE06, DD-PBE0 and HISS are single points at those structures, at 510 eV. DD-PBE0 has 1/ε∞ = 0.252 of exact exchange, by the film's calculated ε∞, and HISS is a double range-separated hybrid. An even number of electrons was relaxed without spin, and then tested for a lower magnetic state in r²SCAN, but not in the hybrids. \"HSE06, relaxed\" has each structure converged again in HSE06. The search alone was at the k-point (½, ½, ½). A site is named by the metals about its O in the perfect film. The proton was relaxed from three starts on every O, and from more on the lower ones, with no anneal of the film. The hydride was relaxed in holes throughout the cell, and again about the lowest. A minimum or a hop wasn't kept if its atoms that move over 0.5 Å are 20 or more, and form a chain across the cell, and so join their own images. A glass can relax for good when it's disturbed. So at low or limiting minima the defect was undone and the film relaxed, and any gain of over 0.05 eV was added back there, and at each minimum that is nearer to that film than to the first. That test can miss a gain, so a low site may still owe some of its depth to one. It can also find a gain that a form hadn't taken, which puts that form too high. At −1, H was also searched throughout the cell as a hydroxyl beside two electrons that metals trap, mostly by drawing two metals together as the O between them made way, or by making room for a lone pair on any Sn, Sb or Ge. That search was at (¼, ¼, ¼), and passed over any form whose undoing left the glass itself lower. Each such form has its own correction for images. It had no hops, so how fast it arises is unknown. Hops between those minima were then tried in rounds, the likeliest to carry the flow first, by nudged elastic bands or from guessed saddles, and each saddle was converged and relaxed down both sides. It gets the lesser of their gains, and lies no lower than either. A converged elastic band also joins its own ends, at its top, and a low one that failed to was run longer, with twice the images. A band can step over a narrow saddle or a gain, or pass through a minimum or a hop that spans the cell, and so may join its ends too low. The search paired only minima whose O lie within 3.5 Å in the perfect film, and tried at most two hops between two O. But the film can shift two O together, so a last stage also allowed pairs whose O lie further apart, and any hop that was guessed to be low. It tried those that were likely to lower the way across, in up to six rounds. The long-range barrier is the top of the lowest way that was found from a site to its own periodic image, over the cell's lowest site, without the zero-point energy. The diffusivity D is that of one defect in equilibrium on the whole periodic network, as the mean of three axes. The search aims at the lowest way in any direction, so D is often that of one channel, which repeats from cell to cell. Rates are from harmonic transition-state theory with quantum modes and no thermal expansion, times Skodje and Truhlar's tunnelling factor for a parabolic barrier. A prefactor is one saddle's rate divided by exp(−barrier/kT), so it includes the zero-point energy, which the barrier leaves out. Every method's rate has r²SCAN's prefactor, in which any other mode within 15 cm⁻¹ of zero counts as 15. The modes are the whole cell's, at the search's settings. A site's share of the time includes its vibrations' free energy, and a rate from the lowest site counts only for that site's share. Only the sites and saddles that matter most were converged at 540 eV, and have their own hybrids and modes. The rest keep the search's energies, moved as those moved on average, though a hybrid can reorder them by a few tenths of an eV. A step's free energy is never taken as lower than that of either end. Where unconverged minima more than halved D in that way, the weightiest were converged too. A missed hop would make D too low, and a missed deeper site too high. A real film also has rarer and deeper sites than one cell, and other defects that trap, so fewer defects should move more slowly there. A formation energy has the Fermi level at the same method's conduction edge, with the atoms at rest, counts O from ½O₂ and H from ½H₂, and has Kumagai and Oba's correction for a charge's images, as the mean over the cell's converged structures at that charge. The level is the Fermi level at which the lowest forms that were found at the two charges tie, wherever they lie in the cell. It's counted from that edge, so one in the gap is negative. D at the edge is for the Fermi level at the conduction edge, if the proton freely becomes the cell's lowest hydride or, where that was searched, its lowest hydroxyl beside two trapped electrons, which are assumed not to move. It counts H's own three modes in each. A hydride can in fact hop, which may raise it by several decades where the (+1/−1) level is in the gap, while a lower form at −1 would lower it. A metal counts as bonded to O and to H within 2.65 and 2.45 Å for In and 2.15 and 1.95 Å for Si. A bond to O is broken or made if it passes that by 0.15 Å on both sides. Each quantity is over those cells that have it.", "film's_making": "The film is modelled by 6 cubic and periodic cells of 152 atoms, with no surface and no hydrogen of their own. They're fully oxidised (In at +3, Si at +4), so no cation dopes them, and they have no carriers. A learned potential cooled each from a melt, at 30 K/ps from 1,900 to 700 K, at no pressure. Its cations began mixed at random, and cells so small can't show whether they would separate. 1 more of this film's cells was dropped for beginning to crystallise. r²SCAN relaxed the cells to zero pressure, though a cube keeps a shear stress, mostly of 1 to 2 GPa, and aged them: it put a vacancy (neutral, and +2) or a proton at each O, or a hydride beside each metal atom, relaxed, undid that and relaxed again, and kept forms that were over 0.04 eV lower with no O–O or metal–metal bond. A wider search can still find lower ones. A sputtered or ALD film isn't made so, and its structure may differ.", "known_errors": {"sites": "The following tests are of the same methods in amorphous In–Ga–Zn oxides, and not in this film. In six cells of different compositions, r²SCAN's search for the proton went on with more starts at every O and about 70% more hops, which lowered the lowest site in one, by 0.06 eV. An anneal by a learned potential, of 32 ps at up to 900 K, then led to a deeper site in two, by 0.12 and 0.18 eV (9 and 15% of the long-range barrier), or in all six, by up to 0.5, if changes that span the cell count. None of those cells was of lowered density. Some of a site's depth in a hybrid may be a gain of the film's that r²SCAN lacks. The remaining tests were of defects at single sites in such films. Forms in five compositions were relaxed again in cells eight times as large, in r²SCAN at the lower cutoff and with no new search. Some bare vacancies then gave their electrons to the band, and fell by 0.4 to 1.5 eV (30% of r²SCAN's gap or more), so the small cell can hold forms that a film wouldn't. They were all three neutral ones whose filled level lay within 0.3 eV of the conduction edge, three of 13 from there to 0.7, and seven of nine at +1 within 0.6, but none of 13 deeper forms. With electrons kept at the defect, 39 levels moved by 0.05 eV (root mean square; 4% of that gap), and 81 formation energies by 0.06, but 20 others, in which more than five atoms move over 0.5 Å, by 0.18 (15%). At the same structures, 16 r²SCAN levels differed in VASP by 0.04 eV, and 40 formation energies by 0.07 (root mean squares; 3 and 5% of the gap). From each method's conduction edge, 29 levels lay on average 0.57 eV higher in r²SCAN than in the RPA with G₀W₀'s edge, and 0.40 higher in HSE06 (19 and 14% of G₀W₀'s gap). DD-PBE0's and HISS's differed from the RPA's by 2 and 5% of it (root mean squares), though their gaps are 17% wider. Those tests were made before the hydroxyl was searched at −1. With about twice the starts its energy stayed within 0.05 eV at 17 of 24 sites, fell at six, by up to 0.3 eV (about 25% of r²SCAN's gap), and rose at one, by 0.4. A site then also starts from the whole cell's other minima, which lowered about one in eight, by a median of 0.3 eV and up to 1.2. Others may be missed by as much. In cells eight times as large, 20 forms with two electrons trapped beside one H were relaxed again too. Five of the nine whose filled level lay over r²SCAN's conduction edge or within 0.3 eV of it gave them to the band, but none of 11 deeper ones. With their electrons kept, their levels moved by 0.05 eV (root mean square; 3% of r²SCAN's gap). With the hydroxyl, 13 r²SCAN levels differed in VASP by 0.02 eV (2% of the gap), and 11 lay on average 0.57 eV over the RPA's, HSE06's 0.36 over, DD-PBE0's 0.04 under and HISS's 0.06 over (19, 12, 1 and 2% of G₀W₀'s gap). The correction for images puts its whole charge at the H, which by a model of two point charges lowers its level by about 0.02 eV.", "diffusion": "The following tests are of the same methods in amorphous In–Ga–Zn oxides, and not in this film. In six cells of different compositions, r²SCAN's search went on with more starts at every O and about 70% more hops, but within its limits on which minima it pairs. That moved the barrier by at most 0.04 eV (3%), and D at 300 °C by at most 0.4 of a decade. An anneal by a learned potential, of 32 ps at up to 900 K, then led to a deeper site in two, by 0.12 and 0.18 eV (9 and 15% of the barrier, and about a decade in D), or in all six, by up to 0.5, if changes that span the cell count. In 14 cells the lowest site and the two weightiest saddles were converged again in a cell eight times as large, in r²SCAN at the lower cutoff and with no new search. The heights of 27 saddles moved by 0.12 eV (root mean square; 9% of the mean barrier), and by up to 0.3, while 1 didn't converge. None of those cells was of lowered density. Some of a site's depth in a hybrid may be a gain of the film's that r²SCAN lacks. The remaining tests were of single hops in such films. At the full cutoff and with opposite finite differences, 12 hops' r²SCAN prefactors moved by 0.08 of a decade (root mean square; 20%), but the harmonic approximation itself wasn't tested. At the same structures, 31 r²SCAN barriers differed in VASP by 0.05 eV (root mean square; 6%). Against the RPA at the same structures, 36 barriers of defects with H were on average 12% lower in r²SCAN, and 7 to 8% in HSE06 and DD-PBE0, while HISS's scattered by 12%. For 24 of bare vacancies, the root mean square difference was 5% in HSE06 and DD-PBE0, 10% in r²SCAN and 14% in HISS."}, "lab_check": {"sites": "Nothing that this method gives for defects in this film has been checked against measurements. Against six measured amorphous oxides with Sn or Mg, HSE06's gaps were on average 31% too narrow, and HISS's and DD-PBE0's 12 and 15% off (root mean squares). What follows is of the same method in oxides of In, Ga and Zn alone. We found no measured thermodynamic level or formation energy of this defect in an amorphous film, so those and their trends with composition are unchecked. r²SCAN and HSE06 make H a shallow donor in crystalline ZnO, In₂O₃ and β-Ga₂O₃, as H or muonium is observed to be, while DD-PBE0 and HISS put its (+1/−1) level 0.3 eV under β-Ga₂O₃'s conduction edge. In dense amorphous InGaZnO₄ each method makes the lowest H⁺ stabler than the lowest H⁻ up to the conduction edge, in all eight cells, and in HSE06 no neutral atom was stable at any of 58 sites, as measured carriers and muons imply. A hydroxyl beside two trapped electrons, which was searched after that check, is stabler than the cell's lowest H⁺ at the edge in one of them in DD-PBE0 and HISS, and in none in r²SCAN or HSE06. With no bar set, H⁻'s filled level there (at the 50 or so sites where it stood out from the valence band) was on average 27% shallower in HSE06 than a measured state that grows with H but may be OH's, and 3 to 6% deeper in HISS and DD-PBE0. Five of hydrogen's harmonic wavenumbers in crystalline ZnO and In₂O₃ were 5.3% from measured ones in r²SCAN (root mean square, with the stretches' anharmonicity taken out), which just misses our bar of 5%. HSE06's gap of amorphous InGaZnO₄ is 21% under measured ones, and DD-PBE0's and HISS's are 8 to 9% over.", "diffusion": "Nothing that this method gives for defects in this film has been checked against measurements. Against six measured amorphous oxides with Sn or Mg, HSE06's gaps were on average 31% too narrow, and HISS's and DD-PBE0's 12 and 15% off (root mean squares). What follows is of the same method in oxides of In, Ga and Zn alone. For H⁺ in crystalline In₂O₃, HSE06's diffusivity at 450 °C was 6 times the measured one, within our bar of 30 times, but its activation energy was 44% (0.21 eV) too high, which misses our bar of 25%. In amorphous InGaZnO₄, HSE06's diffusivity (a geometric mean of eight cells) was off from four measured ones by a factor of 12 (from the logarithms' root mean square), within the bar of 30, being about 12 times too low at 100 °C and 19 times too high at 400. Its activation energy was 54% (0.44 eV) over the slope through those four, which misses the bar of 25%, and the other methods' were 46 to 68% over. The search was widened after the first comparison, in which HSE06 had a factor of 14 and 61%. The four are from one study, by way of a later paper's figure, of films rich in H whose ratio we took to be 1:1:1, and don't lie on one line: deuterium's slope up to 200 °C is 0.89 eV, and H's from 300 °C is 1.29. In crystalline ZnO, where we set no bar as measured slopes disagree, HSE06's diffusivity at 300 °C was about 85 times two measured ones, which traps may lower. Models of films' anneals and transistors' drift that were built on like calculations have missed their tests against measurements."}, "density_g/cm³": 6.66, "cells": 6, "the level (+1/−1) between a cell's lowest forms, with H⁻ alone at −1, from the conduction edge, in eV": {"cells": 6, "mean": {"r²SCAN": 1.47, "HSE06": 1.35, "DD-PBE0": 1.03, "HISS": 0.98, "HSE06, relaxed": 1.31}, "standard_deviation": {"r²SCAN": 0.14, "HSE06": 0.16, "DD-PBE0": 0.16, "HISS": 0.2, "HSE06, relaxed": 0.16}, "least": {"r²SCAN": 1.24, "HSE06": 1.11, "DD-PBE0": 0.79, "HISS": 0.71, "HSE06, relaxed": 1.06}, "most": {"r²SCAN": 1.6, "HSE06": 1.51, "DD-PBE0": 1.2, "HISS": 1.2, "HSE06, relaxed": 1.47}}, "the level (+1/−1) between a cell's lowest forms, with the lower of H⁻ and a hydroxyl beside two trapped electrons, from the conduction edge, in eV": {"cells": 6, "mean": {"r²SCAN": 1.11, "HSE06": 1.0, "DD-PBE0": 0.7, "HISS": 0.72, "HSE06, relaxed": 0.96}, "standard_deviation": {"r²SCAN": 0.15, "HSE06": 0.14, "DD-PBE0": 0.14, "HISS": 0.16, "HSE06, relaxed": 0.14}, "least": {"r²SCAN": 0.97, "HSE06": 0.83, "DD-PBE0": 0.52, "HISS": 0.5, "HSE06, relaxed": 0.79}, "most": {"r²SCAN": 1.39, "HSE06": 1.21, "DD-PBE0": 0.9, "HISS": 0.94, "HSE06, relaxed": 1.19}, "note": "In 5 of those cells it rests on a trap that is shallow in r²SCAN, and half or more of such forms ionised in a larger cell of an In–Ga–Zn oxide."}, "a cell's lowest formation energy at charge +1, with the Fermi level at the conduction edge, in eV": {"cells": 6, "mean": {"r²SCAN": -1.64, "HSE06": -1.54, "DD-PBE0": -1.23, "HISS": -1.26, "HSE06, relaxed": -1.5}, "standard_deviation": {"r²SCAN": 0.12, "HSE06": 0.14, "DD-PBE0": 0.14, "HISS": 0.22, "HSE06, relaxed": 0.13}, "least": {"r²SCAN": -1.79, "HSE06": -1.7, "DD-PBE0": -1.39, "HISS": -1.51, "HSE06, relaxed": -1.65}, "most": {"r²SCAN": -1.43, "HSE06": -1.34, "DD-PBE0": -1.03, "HISS": -1.0, "HSE06, relaxed": -1.32}}, "a cell's lowest formation energy at charge −1 as H⁻, with the Fermi level at the conduction edge, in eV": {"cells": 6, "mean": {"r²SCAN": 1.3, "HSE06": 1.16, "DD-PBE0": 0.84, "HISS": 0.7, "HSE06, relaxed": 1.11}, "standard_deviation": {"r²SCAN": 0.3, "HSE06": 0.31, "DD-PBE0": 0.32, "HISS": 0.36, "HSE06, relaxed": 0.32}, "least": {"r²SCAN": 0.81, "HSE06": 0.63, "DD-PBE0": 0.31, "HISS": 0.11, "HSE06, relaxed": 0.57}, "most": {"r²SCAN": 1.68, "HSE06": 1.53, "DD-PBE0": 1.21, "HISS": 1.09, "HSE06, relaxed": 1.5}}, "the long-range barrier at charge +1, in eV": {"cells": 6, "mean": {"r²SCAN": 1.28, "HSE06": 1.28, "DD-PBE0": 1.29, "HISS": 1.4, "HSE06, relaxed": 1.29}, "standard_deviation": {"r²SCAN": 0.07, "HSE06": 0.12, "DD-PBE0": 0.12, "HISS": 0.19, "HSE06, relaxed": 0.12}, "least": {"r²SCAN": 1.14, "HSE06": 1.09, "DD-PBE0": 1.09, "HISS": 1.09, "HSE06, relaxed": 1.1}, "most": {"r²SCAN": 1.33, "HSE06": 1.44, "DD-PBE0": 1.44, "HISS": 1.64, "HSE06, relaxed": 1.46}}, "D's activation energy from 100 to 400 °C, in eV": {"cells": 6, "mean": {"r²SCAN": 1.22, "HSE06": 1.21, "DD-PBE0": 1.21, "HISS": 1.31, "HSE06, relaxed": 1.21}, "standard_deviation": {"r²SCAN": 0.15, "HSE06": 0.12, "DD-PBE0": 0.12, "HISS": 0.15, "HSE06, relaxed": 0.12}, "least": {"r²SCAN": 0.97, "HSE06": 1.01, "DD-PBE0": 1.02, "HISS": 1.11, "HSE06, relaxed": 1.02}, "most": {"r²SCAN": 1.34, "HSE06": 1.31, "DD-PBE0": 1.31, "HISS": 1.53, "HSE06, relaxed": 1.31}}, "the formation energy at charge +1 at the top of the lowest way of hops across a cell, with the Fermi level at the conduction edge, in eV": {"cells": 6, "mean": {"r²SCAN": -0.36, "HSE06": -0.25, "DD-PBE0": 0.06, "HISS": 0.14, "HSE06, relaxed": -0.21}, "standard_deviation": {"r²SCAN": 0.07, "HSE06": 0.06, "DD-PBE0": 0.06, "HISS": 0.09, "HSE06, relaxed": 0.06}, "least": {"r²SCAN": -0.48, "HSE06": -0.33, "DD-PBE0": -0.02, "HISS": 0.02, "HSE06, relaxed": -0.3}, "most": {"r²SCAN": -0.29, "HSE06": -0.16, "DD-PBE0": 0.15, "HISS": 0.26, "HSE06, relaxed": -0.15}}, "log10 of D, in cm²/s, at 100 °C": {"cells": 6, "mean": {"r²SCAN": -18.1, "HSE06": -17.8, "DD-PBE0": -17.9, "HISS": -18.8, "HSE06, relaxed": -17.8}, "standard_deviation": {"r²SCAN": 1.7, "HSE06": 1.6, "DD-PBE0": 1.5, "HISS": 1.8, "HSE06, relaxed": 1.5}}, "log10 of D, in cm²/s, at 200 °C": {"cells": 6, "mean": {"r²SCAN": -14.6, "HSE06": -14.4, "DD-PBE0": -14.4, "HISS": -15.1, "HSE06, relaxed": -14.4}, "standard_deviation": {"r²SCAN": 1.3, "HSE06": 1.2, "DD-PBE0": 1.2, "HISS": 1.3, "HSE06, relaxed": 1.2}}, "log10 of D, in cm²/s, at 300 °C": {"cells": 6, "mean": {"r²SCAN": -12.4, "HSE06": -12.1, "DD-PBE0": -12.2, "HISS": -12.7, "HSE06, relaxed": -12.1}, "standard_deviation": {"r²SCAN": 1.1, "HSE06": 1.0, "DD-PBE0": 1.0, "HISS": 1.1, "HSE06, relaxed": 1.0}}, "log10 of D, in cm²/s, at 400 °C": {"cells": 6, "mean": {"r²SCAN": -10.8, "HSE06": -10.6, "DD-PBE0": -10.6, "HISS": -11.0, "HSE06, relaxed": -10.5}, "standard_deviation": {"r²SCAN": 0.9, "HSE06": 0.8, "DD-PBE0": 0.8, "HISS": 0.9, "HSE06, relaxed": 0.8}}, "log10 of D at the edge, in cm²/s, at 100 °C": {"cells": 6, "mean": {"r²SCAN": -18.1, "HSE06": -17.8, "DD-PBE0": -17.9, "HISS": -18.8, "HSE06, relaxed": -17.8}, "standard_deviation": {"r²SCAN": 1.7, "HSE06": 1.6, "DD-PBE0": 1.5, "HISS": 1.8, "HSE06, relaxed": 1.5}}, "log10 of D at the edge, in cm²/s, at 200 °C": {"cells": 6, "mean": {"r²SCAN": -14.6, "HSE06": -14.4, "DD-PBE0": -14.4, "HISS": -15.1, "HSE06, relaxed": -14.4}, "standard_deviation": {"r²SCAN": 1.3, "HSE06": 1.2, "DD-PBE0": 1.2, "HISS": 1.3, "HSE06, relaxed": 1.2}}, "log10 of D at the edge, in cm²/s, at 300 °C": {"cells": 6, "mean": {"r²SCAN": -12.4, "HSE06": -12.1, "DD-PBE0": -12.2, "HISS": -12.7, "HSE06, relaxed": -12.1}, "standard_deviation": {"r²SCAN": 1.1, "HSE06": 1.0, "DD-PBE0": 1.0, "HISS": 1.1, "HSE06, relaxed": 1.0}}, "log10 of D at the edge, in cm²/s, at 400 °C": {"cells": 6, "mean": {"r²SCAN": -10.8, "HSE06": -10.6, "DD-PBE0": -10.6, "HISS": -11.0, "HSE06, relaxed": -10.5}, "standard_deviation": {"r²SCAN": 0.9, "HSE06": 0.8, "DD-PBE0": 0.8, "HISS": 0.9, "HSE06, relaxed": 0.8}}, "r²SCAN's_energy_at_charge_+1,_over_its_cell's_mean,_by_the_metals_about_the_O_eV": {"In3": "-0.35, with a standard deviation of 0.28 over the 140 of 140 such O that have a value", "In4": "0.07, with a standard deviation of 0.34 over the 305 of 311 such O that have a value", "In2Si": "0.35, with a standard deviation of 0.42 over the 51 of 73 such O that have a value", "In3Si": "0.63, with a standard deviation of 0.48 over the 13 of 16 such O that have a value"}}